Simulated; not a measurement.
{"formula": "Rb2CaThS4", "space_group": "P2/m", "property": "orbital make-up of the electronic states", "method": {"name": "r²SCAN+rVV10, with Löwdin's projections of the states", "program": "our DFT code", "known_error": "In our tests on 61 crystals, our DFT code and VASP agreed within 0.05 eV on a centre and 1 point on a share nine times in ten, but another choice of orbitals often changes a share by 10 to 60% of itself, and typically moves a centre by 0.1 eV, or by 0.3 for an early metal's d and 0.7 for a metal's p."}, "notes": ["Our DFT code projects the states on free atoms' orbitals, made orthogonal by Löwdin's method, and our own script averages over energy, so counts and shares are approximate.", "A shell's centre is the mean energy of the middle 80% of its filled states, over all its element's atoms, and its marks are the means around their 10% and 90% points. Its count includes its share of the bonds, so a formally empty shell has one too.", "Energies are from the valence-band top, and states are counted down to −12 eV, or −17 for Rb 4p, Th 6d and S 3p. A shell may have gaps between its marks, so its centre is a mean and needn't be a level. Weight in a distant band can pull a mark far out, and the centre too.", "The shares of the highest filled and the lowest empty state are means over any states that are degenerate with them. Those within 0.3 eV can differ, since a flatter band nearby can outweigh that state.", "In reality the 5f states of Th are much changed by spin–orbit coupling and by correlation, which are left out, so their figures are only a rough guide.", "The rest of the states lies in shells that aren't named, such as most elements' outer s, or in no orbital, as between the atoms. Most metals' empty p shells aren't projected on, so their neighbours' counts and shares take in part of that weight.", "The empty d shell of Ca is projected on for the shares, and not for the counts.", "The d shells of Ca and Th are wide enough to take in part of the neighbours' states, so their weight in the filled states can be too high.", "The f shell of Th is empty in the free atom, so its count is mixed in from other states, and its weight in the filled states depends much on the projection.", "r²SCAN puts the empty f levels of Th too low, so their share of the lowest empty states can be too high.", "These states are calculated without spin–orbit coupling, which would split Rb 4p, Th 5f and Th 6d.", "The remaining notes are on the crystal's structure and ground state.", "The gap in r²SCAN+rVV10 is typically 20 to 30% too narrow, by our tests."], "structure": {"cell": {"a": 7.175, "b": 4.212, "c": 7.979, "beta": 107.66}, "sites": [["Rb", "1a", 0, 0, 0], ["Rb", "1e", 0.5, 0.5, 0], ["Ca", "1f", 0, 0.5, 0.5], ["Th", "1g", 0.5, 0, 0.5], ["S", "2m", 0.2423, 0, 0.6959], ["S", "2n", 0.2742, 0.5, 0.3016]], "relaxed_in": "r²SCAN+rVV10", "starting_structure": "a calculated one from the Alexandria database"}, "values": {"filled_shells": {"Rb 4p": {"electrons_per_atom": 6.0, "centre_eV": -10.01, "lower_mark_eV": -10.7, "upper_mark_eV": -9.6}, "Th 6d": {"electrons_per_atom": 2.3, "centre_eV": null, "lower_mark_eV": null, "upper_mark_eV": -1.1}, "Th 5f": {"electrons_per_atom": 0.6, "centre_eV": -0.87, "lower_mark_eV": -4.2, "upper_mark_eV": -0.3}, "S 3p": {"electrons_per_atom": 5.0, "centre_eV": -1.2, "lower_mark_eV": -2.3, "upper_mark_eV": -0.3}}, "shares_within_0.3_eV_of_the_valence_band_top_percent": {"S 3p": 89, "Th 5f": 5, "Ca 3d": 1, "Th 6d": 1, "the rest": 3}, "shares_within_0.3_eV_of_the_conduction_band_bottom_percent": {"Th 6d": 63, "S 3p": 7, "Ca 3d": 4, "Th 5f": 4, "the rest": 21}, "shares_of_the_highest_filled_state_percent": {"S 3p": 96, "Th 6d": 1, "the rest": 3}, "shares_of_the_lowest_empty_state_percent": {"Th 6d": 63, "Ca 3d": 7, "S 3p": 6, "the rest": 24}}, "ground_state": {"method": "r²SCAN+rVV10", "program": "our DFT code", "energy_above_hull_meV_per_atom": 6, "magnetic_order": "none"}, "notes_on_the_results": {"notes": ["Part of Th 6d lies far down, among the s bands, which pull its lower mark down to −11.2 eV, and can pull its centre too, which comes out at −3.14 eV, so neither is given as a value.", "The highest energy at which Rb 4p holds most of the states is −9.35 eV, and the next band begins 6.45 eV above that."]}, "run_times": {"this_property": ["Our DFT code, r²SCAN+rVV10 single point with density of states, 2 runs (8 atoms, 96 k-points, 832-point k-mesh for the density of states): 13 to 22 s each on 16 vCPUs.", "Of these, the runs added for the analysis of the shells (methods run: r²SCAN+rVV10) used 5.9 vCPU-minutes.", "Of these, the runs added for the analysis of the band edges (methods run: r²SCAN+rVV10) used 3.5 vCPU-minutes.", "A calculation may also rest on runs that weren't added for it."]}}